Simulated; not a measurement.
{"formula": "NpIn7", "space_group": "Fm-3m", "property": "Mössbauer parameters", "of": {"nucleus": "237Np"}, "method": {"name": "r²SCAN", "program": "dft", "known_error": "In our tests its isomer shifts missed 6 measured ones by 6 mm/s on average, of a range of 92."}, "notes": ["The parameters are for atoms at rest. They are calculated with harder PAW data than usual. Velocities are for the γ ray of 59.54 keV. The coupling is eQVzz, for the ground level's tabulated quadrupole moment Q of +3886 mb (Stone, IAEA, INDC(NDS)-0833, 2021).", "The isomer shift is against NpAl₂, from the density at the nucleus by a straight line that is fitted to the measured shifts of 6 sites. So few sites, of which only one is in a metal, make the known error itself unsure. The one of Np(VI) was missed by 16 mm/s when it was left out of the fit. We haven't compared this nucleus's calculated couplings with measured ones.", "Spin–orbit coupling is left out, which can move the gradients at and beside Np and In. In our tests it moved some heavy elements' by next to nothing, and Bi's in Bi₂Se₃ by over half.", "The gradients are those of the magnetic state, whose order, uneven filling of the orbitals or slight distortion can give a site a gradient or an asymmetry that the structure's symmetry forbids.", "The remaining notes are on the crystal's structure and ground state.", "A partly filled 5f shell has several states in r²SCAN, and a calculation can end in one that is up to 0.1 eV per atom above the lowest, with another gap and another ranking of the magnetic orders. In our tests, r²SCAN's volumes for metals with moments on uranium, plutonium or americium ran from 6% too small to 15% too large.", "The ground state's moments on neptunium are the spins alone, without the orbital moments that spin–orbit coupling brings. The real moments on neptunium, and their order, may be quite different, and in many such metals they vanish.", "DFT can miss strong correlation in the 5f bands of neptunium, so the real states at the Fermi level may be quite different.", "r²SCAN can give a metal moments that are too large, or that the real one lacks, and can choose the wrong order."], "caution": "The crystal's structure or ground state is in some doubt; see the notes after the results.", "structure": {"cell": {"a": 9.4}, "sites": [["Np", "4a", 0, 0, 0], ["In", "4b", 0.5, 0.5, 0.5], ["In", "24d", 0, 0.25, 0.25]], "relaxed_in": "r²SCAN", "starting_structure": "a calculated one from the Alexandria database"}, "values": {"sites": {"Np": {"isomer_shift_mm_per_s": 15, "quadrupole_coupling_mm_per_s": null}}}, "ground_state": {"method": "r²SCAN", "program": "dft", "energy_above_hull_meV_per_atom": 22, "magnetic_order": "antiferromagnetic", "kind_of_order_is_decided_in_this_method": false}, "notes_on_the_results": {"notes": ["At Np the calculation gives a quadrupole coupling eQVzz of −0.40 mm/s, from Vzz = −0.20 along ⟨111⟩ and η = 0 (a coarser mesh of k-points changes it by 0.50 mm/s), with Vzz in 10²¹ V/m².", "No quadrupole coupling is given as a value, since the f shell may be partly filled, and this calculation can't be relied on for which of its orbitals are filled.", "No hyperfine field is given, since at Np it usually comes mostly from the 5f electrons' orbital moment, which needs spin–orbit coupling.", "The structure's symmetry would allow no gradient at Np, but the magnetic order, or a distortion too slight to be shown, breaks that symmetry.", "The remaining notes are on the crystal's structure and ground state.", "In its magnetic order, a distortion strains the crystal by up to 0.4%, which is averaged out in the structure that is given.", "Its orders lie further apart than couplings of spins could put them, mostly by their fillings of the 5f orbitals, so the order is in doubt."]}, "run_times": {"this_property": ["r²SCAN single point with electric field gradients, 2 runs (16 atoms, spin-polarised, 800 eV cutoff): 1.7 min (256 k-points) and 2.7 min (500 k-points) on 16 vCPUs (Intel Xeon)."]}}